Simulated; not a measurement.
{"formula": "Ca3Ni2Ge8", "space_group": "Cmmm", "property": "electric field gradients and quadrupole couplings", "method": {"name": "r²SCAN", "program": "our DFT code", "known_error": "In our tests on 74 crystals, 83 quadrupole couplings of various elements lay typically 10% from the measured ones, and within 25% four times in five, though small ones can be far off."}, "notes": ["The gradients are for atoms at rest. Vzz is the tensor's principal value of largest size. A coupling is the size of eQVzz/h, for the isotope's tabulated quadrupole moment Q (Stone, IAEA, INDC(NDS)-0833, 2021). A site's number counts its element's sites in the structure's order.", "The gradient at Ni is less sure than the known error says. In our repeats of gradients over 0.3 × 10²¹ V/m² that passed our other checks, our DFT code's and VASP's sizes differed by over a quarter at 17 of 48 sites of Ni and 12 of 44 of Ir, against 4% of all others."], "caution": "Some of these results are doubtful; see the notes after them.", "values": {"sites": {"Ca1": {"Vzz_1e21_V_per_m2": 0.7, "asymmetry": 0.38, "Vzz_axis": "along b", "isotope": "43Ca", "quadrupole_coupling_size_MHz": 0.689, "highest_NQR_line_MHz": 0.145}, "Ca2": {"Vzz_1e21_V_per_m2": -0.58, "asymmetry": 0.72, "Vzz_axis": "along a", "isotope": "43Ca", "quadrupole_coupling_size_MHz": 0.575, "highest_NQR_line_MHz": 0.116}, "Ni": {"Vzz_1e21_V_per_m2": -2.98, "asymmetry": 0.48, "isotope": "61Ni", "quadrupole_coupling_size_MHz": 11.7, "highest_NQR_line_MHz": 6.05}, "Ge1": {"Vzz_1e21_V_per_m2": 8.47, "asymmetry": 0.28, "isotope": "73Ge", "quadrupole_coupling_size_MHz": 40.1, "highest_NQR_line_MHz": 6.64}, "Ge2": {"Vzz_1e21_V_per_m2": 12.6, "asymmetry": 0.41, "isotope": "73Ge", "quadrupole_coupling_size_MHz": 59.8, "highest_NQR_line_MHz": 9.84}, "Ge3": {"Vzz_1e21_V_per_m2": 9.38, "asymmetry": 0.57, "isotope": "73Ge", "quadrupole_coupling_size_MHz": 44.4, "highest_NQR_line_MHz": 7.21}, "Ge4": {"Vzz_1e21_V_per_m2": -1.07, "asymmetry": 0.77, "isotope": "73Ge", "quadrupole_coupling_size_MHz": 5.07, "highest_NQR_line_MHz": 0.803}}}, "structure": {"cell": {"a": 4.191, "b": 27.3, "c": 4.403}, "sites": [["Ca", "2a", 0, 0, 0], ["Ca", "4j", 0, 0.3108, 0.5], ["Ni", "4i", 0, 0.1368, 0], ["Ge", "4i", 0, 0.2227, 0], ["Ge", "4i", 0, 0.402, 0], ["Ge", "4j", 0, 0.1021, 0.5], ["Ge", "4j", 0, 0.4554, 0.5]], "relaxed_in": "r²SCAN", "starting_structure": "a calculated one, made by putting other elements into a structure from the Materials Project or the Crystallography Open Database and relaxing it with the learned potential PET-OMat"}, "ground_state": {"method": "r²SCAN", "program": "our DFT code", "energy_above_hull_meV_per_atom": 76, "magnetic_order": "none"}, "notes_on_the_results": {"notes": ["At Ni, Ge1, Ge2, Ge3 and Ge4, a coarser mesh of k-points may change the gradient by up to a quarter, or by 0.04 × 10²¹ V/m² where it is small."]}, "run_times": {"this_property": ["Our DFT code, r²SCAN single point with electric field gradients, 2 runs (13 atoms): 15 s (495 k-points) and 19 s (720 k-points) on 16 vCPUs (AMD EPYC)."]}}